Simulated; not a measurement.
{"what": "Modifying a surface, as before an etch: added F, on bare Si₀.₅Ge₀.₅(100), with buckled dimers (p(2×2))", "coverage": "12 F atoms in the cell, which is 9.8 per nm², or 3/2 for each (1×1) cell of the unreconstructed face", "series": "The coverage changes, through 2, 4, 6, 8, 10, 12, 16 and 20 in the cell.", "method": "Plane-wave PAW DFT in our DFT code, with a smooth cutoff centred on 570 eV, a Γ-centred 3×3 mesh, a dipole correction, and Gaussian smearing of 0.02 eV, extrapolated to zero. Slabs and gases were relaxed in r²SCAN+rVV10. RPBE, rev-vdW-DF2 and HSE06 are single points on the r²SCAN+rVV10 structures and lattice, and of those only rev-vdW-DF2 has dispersion. The cell keeps the untreated lattice, so a modified layer can be strained. Energies have no zero-point, thermal or spin–orbit terms, and none is a barrier. Each slab's energy had a search for lower electronic states, spin-polarised ones included (a lighter one in HSE06). Each gas is the lowest of a few shapes, in each functional's own lowest spin, which needn't be the measured ground state.", "starting_surface": "Ge₂₈H₁₆Si₂₈, over 122.5 Å². The slab was cut from the bulk crystal, with 7 atomic layers and an H-capped back. The lowest 2 layers and their H are held. The alloy is one random arrangement, with each layer half Ge and every dimer Si–Ge, whereas Ge gathers at a real face.", "search": "Basin hopping with short anneals, on the learned potentials PET-MAD-XS and PET-MAD-S (1.6), which have no spin, tried 7,526 structures, with the added atoms on the surface, in its bonds and beneath it. From the lowest, 400 more were tried on another learned potential. The lowest structures at a neighbouring coverage (after a further search) and with other added elements were also tried here, first on a learned potential. The structure shown was missed by this coverage's own search, and found by a further search from a neighbouring coverage's lowest. The surface's own atoms could move, but none was added or lost. A structure didn't count if a molecule had come off, if two like added atoms had bonded, if one lay among the held atoms, or if it stood over 6 Å above the starting top. In a rebuilt layer Si and Ge could change places, so its mean, and its step from a plain overlayer, can include that gain. DFT calculated 22 of them and relaxed 11, with PET-MAD-S choosing the optimiser's steps. The lowest in this cell needn't be the real surface's form, nor one that it can reach.", "known_errors": "This kind's check against measurements passed for structures, and missed for energies and levels. In r²SCAN+rVV10, 25 bond lengths of adatoms on metals, Si and Ge were off by a mean 1.3% (0.03 Å), and the commonest site was right in all 30 layers, though for I on Ni(100) the lowest structure was a rebuilt one, and not the measured overlayer. It overbound H, O, Cl and I on metals by a mean 12% of the bond to the free atom (0.41 eV in 14 cases, against a mark of 8%), and by 28% in the four with a halogen. On those 14, rev-vdW-DF2 erred by 12% and RPBE by 5%. They take the lowest calculated coverage, which can be below the measured one. In r²SCAN+rVV10, eight changes of a work function, ionisation energy or electron affinity were off by a mean 38% (0.51 eV, against a mark of 25%), and 11 of 12 measured signs were right. The largest error was 87% (2.6 eV), for O on diamond, where the search found a rebuilt layer that the real surface needn't have. No binding energy was checked on a semiconductor. Against nine measured enthalpies of reactions among main-group gases, the bare electronic energies were off by a mean 2% (0.16 eV) in r²SCAN+rVV10, 8% in RPBE, 5% in rev-vdW-DF2 and 2% in HSE06. Against four of tungsten's fluorides, which also lack spin–orbit coupling, r²SCAN+rVV10 overbound by a mean 7% (0.9 eV). Removal energies haven't been checked against measurements, and aren't etch rates. They can jump by several eV between coverages, with how well the hole heals. Of about 1,600 whose remaining atoms another calculation also reached, a fifth were over 10% lower with the rest in its lowest known form. RPBE's removal energies can be far below the others'. In one test each on Si, TiN and HfO₂, relaxing the slabs in RPBE at its own volume raised them by 1, 5 and 19% (up to 0.65 eV), which closed under a fifth of that difference. A second search, twice as hard and from another seed, ended over 0.05 eV a cell above or below the first in 3 of 78 plain overlayers, and in 33 of 76 rebuilt layers. Those 33 differed by a median 3% of the mean reaction energy (0.04 eV), and four by over 10%. On the same structures and one k-point, VASP differed from our DFT code by a mean 0.7% in both 173 reaction energies (0.01 eV) and 100 removal energies (0.03 eV). Lower structures can still have been missed. A rebuilt layer's shift of levels depends on the structure that its search ended in, which all the methods share. In 76 such layers a second search moved it by a mean 22% (0.24 eV) in r²SCAN+rVV10, and by up to 2 eV, with a change of sign. It moved 78 plain overlayers' shifts by a mean 4%, and seven of those by 0.05 to 0.5 eV.", "lowest_structure_in_r²SCAN+rVV10": "Back bonds broken in the cell: 12. Added atoms that lie beneath a neighbour: 0. Atoms other than H, N, O, S and halogens that lie over 1.2 Å from the starting places that they best match: 2 Ge (up to 5.1 Å) and 4 Si (up to 5.1 Å; 1 lifted by over 1.5 Å, and at most 2.7). New bonds among the surface's own atoms: 5 Ge–Ge, 1 Si–Si and 3 Ge–Si.", "reaction_energies_eV (negative is downhill)": [{"reaction": "1/2 F₂(g) → F(surface)", "mean_from_the_starting_surface": {"r²SCAN+rVV10": -4.54, "RPBE": -4.04, "rev-vdW-DF2": -4.27, "HSE06": -4.41}, "methods_on_its_sign": "they agree", "mean_from_10_to_12_in_the_cell": {"r²SCAN+rVV10": -4.53, "RPBE": -4.04, "rev-vdW-DF2": -4.22, "HSE06": -4.44}}, {"reaction": "F(g) → F(surface)", "mean_from_the_starting_surface": {"r²SCAN+rVV10": -5.4, "RPBE": -5.02, "rev-vdW-DF2": -5.45, "HSE06": -5.18}, "methods_on_its_sign": "they agree"}, {"reaction": "HF(g) → F(surface) + 1/2 H₂(g)", "mean_from_the_starting_surface": {"r²SCAN+rVV10": -1.72, "RPBE": -1.34, "rev-vdW-DF2": -1.56, "HSE06": -1.5}, "methods_on_its_sign": "they agree"}], "taking_off_an_atom": {"about": "The energy to take one atom of the surface into the gas, alone or with ligands from within 5 Å. PET-MAD-S ranked up to 12 unlike atoms that have enough within that reach, mostly with only their own and the nearest others, and DFT relaxed what the easiest of those left behind. That had no further search, so each value is an upper bound on its reaction's energy in this cell. A lone atom was taken from a modified site. Bonds and moves are net changes, since a like atom can drop into the hole. Only these products were tried.", "from_this_surface": [{"leaves_as": "SiF₃(g)", "its_unpaired_electrons_in_r²SCAN+rVV10": 1, "energy_eV": {"r²SCAN+rVV10": 3.01, "RPBE": 2.3, "rev-vdW-DF2": 2.84, "HSE06": 2.75}, "methods_on_the_sign": "they agree", "bonds_cut": {"Ge–Si": 1}, "its_ligands": "It had 3 of its 3 ligands already.", "atoms_tried": 6, "largest_move_of_the_rest_Å": 0.13}, {"leaves_as": "SiF₄(g)", "its_unpaired_electrons_in_r²SCAN+rVV10": 0, "energy_eV": {"r²SCAN+rVV10": 2.12, "RPBE": 1.08, "rev-vdW-DF2": 1.68, "HSE06": 1.66}, "methods_on_the_sign": "they agree", "bonds_cut": {"Ge–Si": 1, "Si–F": 1}, "its_ligands": "It had 3 of its 4 ligands, and took 1 from other atoms.", "atoms_tried": 6, "largest_move_of_the_rest_Å": 0.56, "with_the_rest_in_its_lowest_known_form": {"about": "Another calculation reached a lower structure of the remaining atoms, by taking SiF₄ off the surface with added F (12 in the cell), in another structure of that surface. Getting there from this one may take several hops, which weren't calculated.", "energy_eV": {"r²SCAN+rVV10": 1.59, "RPBE": 0.74, "rev-vdW-DF2": 1.32, "HSE06": 1.14}}}, {"leaves_as": "GeF₄(g)", "its_unpaired_electrons_in_r²SCAN+rVV10": 0, "energy_eV": {"r²SCAN+rVV10": 6.14, "RPBE": 4.95, "rev-vdW-DF2": 5.73, "HSE06": 5.67}, "methods_on_the_sign": "they agree", "bonds_cut": {"Ge–Ge": 1, "Ge–Si": 3, "Si–F": 4}, "net_bonds_gained_by_the_rest": {"Ge–Si": 1, "Si–Si": 2}, "its_ligands": "It had none of its 4 ligands, and took 4 from other atoms.", "atoms_tried": 6, "largest_move_of_the_rest_Å": 2.95}], "from_the_starting_surface": [{"leaves_as": "Si(g)", "its_unpaired_electrons_in_r²SCAN+rVV10": 2, "energy_eV": {"r²SCAN+rVV10": 5.72, "RPBE": 4.77, "rev-vdW-DF2": 5.21, "HSE06": 5.53}, "methods_on_the_sign": "they agree", "bonds_cut": {"Ge–Si": 3}, "atoms_tried": 8, "largest_move_of_the_rest_Å": 0.72}, {"leaves_as": "Ge(g)", "its_unpaired_electrons_in_r²SCAN+rVV10": 2, "energy_eV": {"r²SCAN+rVV10": 5.24, "RPBE": 4.19, "rev-vdW-DF2": 4.74, "HSE06": 4.98}, "methods_on_the_sign": "they agree", "bonds_cut": {"Ge–Ge": 3, "Ge–Si": 1}, "net_bonds_gained_by_the_rest": {"Ge–Si": 1}, "atoms_tried": 8, "largest_move_of_the_rest_Å": 2.6}]}, "the_modified_layer": {"about": "All in r²SCAN+rVV10, as means over each group. For the surface's own atoms, two numbers are the values before and after the modification. Bonds are judged by distance. A back bond joins two of the starting surface's atoms, other than H and terminal groups, and counts as broken once it's 25% longer or another atom has gone into it. ICOHP (more negative for a stronger covalent bond, and not a bond energy) and the bond order ICOBI come from our DFT code's own, still provisional projection, and compare only between bonds of the same elements. Bader's charges are left out where their basins are in doubt. Löwdin's depend on the projection, and show only trends.", "added_atoms": [{"atoms": "12 F, bonded to 1 Si", "height_over_those_Å": 0.78, "Bader_charge_e": -0.87, "Löwdin_charge_e": -0.46, "F–Si": {"length_Å": 1.588, "range_Å": [1.57, 1.62], "ICOHP_eV": -8.54, "ICOBI": 0.68}}], "lowest_and_highest_added_atom_over_the_starting_top_Å": [-0.72, 2.76], "mean_distance_to_the_nearest_like_added_atom_Å": {"F": 2.61}, "the_surface's_atoms": [{"atoms": "2 Si, bonded to 1 F of the added atoms", "rise_Å": 0.23, "Bader_charge_e": [0.06, 0.95], "change_of_Löwdin_charge_e": 0.54, "back_bonds_an_atom": {"before": 3.5, "kept": 3.0, "broken": 0.5}, "kept_back_bonds": {"to": "Ge, Si", "length_Å": [2.37, 2.402], "ICOHP_eV": [-5.51, -5.42], "ICOBI": [0.947, 0.869]}}, {"atoms": "2 Si, bonded to 2 F of the added atoms", "rise_Å": 0.87, "Bader_charge_e": [0.04, null], "change_of_Löwdin_charge_e": 1.1, "back_bonds_an_atom": {"before": 3.5, "kept": 1.0, "broken": 2.5, "new": {"Si": 0.5, "Ge": 0.5}}, "kept_back_bonds": {"to": "Ge, Si", "length_Å": [2.399, 2.36], "ICOHP_eV": [-5.32, -5.85], "ICOBI": [0.931, 0.862]}}, {"atoms": "1 Si, bonded to 3 F of the added atoms", "rise_Å": 1.47, "Bader_charge_e": [0.21, 2.65], "change_of_Löwdin_charge_e": 1.45, "back_bonds_an_atom": {"before": 3.0, "kept": 1.0, "broken": 2.0}, "kept_back_bonds": {"to": "Ge", "length_Å": [2.355, 2.362], "ICOHP_eV": [-5.87, -6.14], "ICOBI": [0.989, 0.847]}}, {"atoms": "1 lifted Si, bonded to 3 F of the added atoms", "rise_Å": 2.7, "Bader_charge_e": [0.03, 2.63], "change_of_Löwdin_charge_e": 1.49, "back_bonds_an_atom": {"before": 3.0, "kept": 0.0, "broken": 3.0, "new": {"Ge": 1.0}}}], "broken_back_bonds_in_the_cell": 12}, "levels_eV": {"about": "The edges are the highest filled and lowest empty levels on the mesh, from the vacuum over the top face. The whole slab's are often states of its untreated back, so the upper half's take only levels with a third or more of their weight above about the starting slab's middle, and can jump by 1 eV or more as a level crosses that share. They are a thin slab's, which may be surface states, and aren't the bulk's ionisation energy or electron affinity.", "edges": {"r²SCAN+rVV10": {"before": {"whole_slab": [-5.28, -4.82], "upper_half": [-5.28, -4.82]}, "after": {"whole_slab": [-6.26, -5.13], "upper_half": [-6.26, -5.13]}}, "HSE06": {"before": {"whole_slab": [-5.42, -4.61], "upper_half": [-5.42, -4.61]}, "after": {"whole_slab": [-6.54, -5.0], "upper_half": [-6.54, -5.0]}}}, "rise_of_the_vacuum_level_over_the_held_atoms'_potential": {"r²SCAN+rVV10": 0.94, "RPBE": 0.95, "rev-vdW-DF2": 1.01, "HSE06": 1.07}}, "other_structures": {"others_that_r²SCAN+rVV10_relaxed_to_within_0.01_to_0.2_eV_a_cell": 1}, "structure": {"about": "Relaxed in r²SCAN+rVV10, in Cartesian Å, and without its 48 deepest atoms.", "cell": [[11.067, 0.0, 0.0], [0.0, 11.067, 0.0], [0.0, 0.0, 29.0]], "added": ["F 2.97 1.42 14.30", "F 3.06 3.94 13.96", "F 0.95 2.64 13.34", "F 0.65 5.56 13.01", "F 0.94 8.07 12.69", "F 5.43 0.18 12.62", "F 0.73 10.78 12.44", "F 2.90 6.48 12.30", "F 7.38 9.04 12.19", "F 9.23 7.25 12.07", "F 9.95 1.31 11.70", "F 3.23 8.95 10.82"], "others": ["Si 2.53 2.59 13.34", "Si 1.34 6.66 12.12", "Ge 6.00 5.31 11.54", "Si 8.30 8.21 11.18", "Si 11.04 0.26 11.16", "Ge 3.30 2.28 11.13", "Si 5.09 0.60 11.11", "Ge 7.86 3.78 10.76", "Ge 4.32 4.19 10.01", "Ge 9.72 9.71 10.01", "Ge 6.97 1.57 9.93", "Si 6.92 6.86 9.86", "Ge 0.77 6.34 9.85", "Si 4.19 9.83 9.85", "Si 1.49 1.41 9.79", "Ge 10.02 4.50 9.74", "Ge 2.70 5.41 8.61", "Si 5.54 8.32 8.60", "Ge 8.33 0.04 8.57", "Ge 11.02 8.26 8.54", "Si 0.09 2.79 8.45", "Si 2.74 11.03 8.42", "Ge 5.53 2.83 8.39", "Si 8.28 5.61 8.38"]}, "beyond_DFT": {"method": "The RPA is exact exchange and the random-phase approximation's correlation on PBEsol's orbitals, in our DFT code, as single points without spin on the r²SCAN+rVV10 structures, and rSE adds renormalised single excitations. The slabs have one shifted k-point, or 2×2 where that needed a large correction, and 10 Å or more of vacuum, and the response a cutoff of 200 eV, with our DFT code's own corrections for the mesh and that cutoff. A 2×2 mesh moved three such energies by at most 2%, and six with large corrections by 1 to 22% (about 0.02 eV at most). 400 eV moved three on Si(100) by about 1%. These values haven't been checked against measurements.", "k_mesh": "1×1", "reaction": "1/2 F₂(g) → F(surface)", "mean_from_the_starting_surface_eV": {"RPA": -4.33, "RPA+rSE": -4.46}}, "run_times": ["r²SCAN+rVV10 relaxation of the starting surface in our DFT code, with other functionals' single points (72 atoms): 2,432 s on 16 vCPUs (Intel Xeon).", "r²SCAN+rVV10 relaxations of a gas in our DFT code, with other functionals' single points, 9 runs (1 to 5 atoms): 29 to 1,851 s each on 8 vCPUs (AMD EPYC).", "relaxations with the treatment undone, on the learned potential PET-MAD-S (1.6): 43 s on 16 vCPUs (AMD EPYC 9755).", "r²SCAN+rVV10 relaxations of the surfaces that products leave behind, in our DFT code, with other functionals' single points, 2 runs (71 to 80 atoms): 5,620 to 6,464 s each on 16 vCPUs (AMD EPYC).", "HSE06 single points in our DFT code, from r²SCAN+rVV10's states (71 atoms): 4,249 s on 32 vCPUs (AMD EPYC 9755).", "basin hopping on the learned potentials PET-MAD-XS and PET-MAD-S (1.6), 4 runs (84 atoms): 1,416 to 2,254 s each on 16 vCPUs (AMD EPYC, Intel Xeon).", "random changes to structures, with no calculation, 2 runs: 4 to 6 s each on 4 vCPUs (AMD EPYC, Intel Xeon).", "relaxations with a learned potential, and not DFT, 5 runs (84 atoms): 1 to 24 s each on one shared H100.", "r²SCAN+rVV10 relaxations of a coverage's candidates in our DFT code, with other functionals' single points, 2 runs (84 atoms): 985 to 5,772 s each on 16 vCPUs (AMD EPYC, Intel Xeon).", "HSE06 single points in our DFT code, from r²SCAN+rVV10's states (84 atoms): 122 s on one H100.", "a look for atoms to remove, on the learned potential PET-MAD-S (1.6): 86 s on 16 vCPUs (Intel Xeon).", "the RPA on PBEsol's orbitals, in our DFT code, 3 runs (2 to 84 atoms): 12 to 75 s each on one H100."]}